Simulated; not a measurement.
{"conductor": "Co (hcp)", "space_group": "P6_3/mmc (194)", "shape": "a free-standing (10-10) film with both faces ending in Co that, as cut, lies 0.71 Å above the next layer", "atoms_in_the_bare_cut's_repeat": "Co28", "nominal_thickness_nm_at_PBEsol's_lattice": 2.98, "series": ["The (10-10) films of Co (hcp) with both faces ending in Co that, as cut, lies 0.71 Å above the next layer", "Conductors' bare films of about 3 nm in thickness"], "about": "The ballistic conductance counts the channels that are open along the current, with the atoms at rest. It's the most that this perfect periodic structure could pass, with ideal contacts, and isn't a resistivity: a real line conducts far less once it's longer than a mean free path, and roughness can scatter its surface's states most.", "method": "Plane-wave PAW DFT in VASP, in PBEsol, r²SCAN and RPBE, at 450 eV, with the datasets Co, about 15 Å of vacuum and no dipole correction. The structure is PBEsol's, and in r²SCAN and RPBE it's scaled evenly to that method's own bulk volume, without being relaxed again. The self-consistent run, which gives the work function, has a Gaussian smearing of 0.06 eV, and k-points that span 60 Å or more. In its fixed potential we took the bands and their slopes at 228 k-points in PBEsol. Our own script then continued each level linearly across its cell of that mesh, found the chemical potential at 300 K, and averaged the number of open channels over the electrons' energies. The bulk's values are calculated likewise, along the same direction. The nominal thickness is that of a layer that holds the conductor's atoms at the bulk's mean volume for an atom. The excess energy is at 0 K, over as much of the bulk crystal as its atoms make. 1 fΩ m² is 10⁻¹⁵ Ω m², and one quantum is 77.5 µS.", "structure_found_by": "It's a flat cut through the crystal. It keeps PBEsol's bulk lattice along its plane, in the shortest repeat. PBEsol relaxed all its atoms, both as cut and from a shaken start with no symmetry. The shaken one ended no lower, to within 9 meV, so PBEsol then relaxed the other. Longer repeats and other packings weren't searched, so it needn't be the lowest form, and a real film might reconstruct or break up. PBEsol's relaxation has 0.1 eV of smearing, and k-points that span 40 Å or more. With those it also tried a start with parallel moments and one with mixed signs, and larger moments where a start didn't settle. As in the bulk, it was relaxed with moments, and the lowest state was kept. The other methods start from its moments. Each method's final run also started from larger moments, whose state is taken, with no further relaxation, if it's over 3 meV lower. Another magnetic order may be lower still.", "tests": "Our sums gave free electrons' exact conductance within 1% in one, two and three dimensions, but they can miscount at a node or a small gap, usually upwards, unless the mesh there is very fine. Several metals' bulk conductances are within about 1% of those that a second code, our DFT code, gave by another method, and CoSi's and CuAl2's within 3%. A finer mesh moved most tested bulks' by at most about 1%. In seven films, of Cu, Ru, Mo, NiAl, MoP, CoSi and NbAs, a cutoff of 600 eV, 5 Å more vacuum, denser k-points or a finer mesh for the bands moved r²SCAN's conductance by at most 1.1%, its excess energy by 0.4% and its work function by 0.03 eV (0.7%). ", "lab_check": "The conductance hasn't been checked against measurements. The work functions missed our check, on 24 clean faces of ten elements, in films of 1.5 nm or more, against Derry, Kern and Worth's recommended values (as arXiv:1902.07811 quotes them). On average r²SCAN's were 0.28 eV (5.9%) off, PBEsol's 0.20 eV (4.2%) and RPBE's 0.41 eV (8.7%), mostly too low, where our mark was 5%. Their changes between faces were 38 to 43% off, against a mark of 35%, though about 89% had the right sign.", "doubts": ["Some of these results are doubtful; see the notes after them."], "results": {"PBEsol": {"ballistic_conductance_along": {"[1-210]": {"in_quanta_of_2e2_over_h_per_nm_of_width": 42.6, "per_area_of_the_cross_section_per_fOhm_m2": 1.11, "the_bulk's_per_fOhm_m2": 1.12, "over_the_bulk's": 0.994, "quanta_with_the_chemical_potential_shifted_by_eV": {"-0.2": 41.3, "-0.1": 42.1, "+0.1": 43.5, "+0.2": 45.0}, "percent_in_the_up_spin": 45, "conductivity_over_the_bulk's_if_all_states_had_one_lifetime": 0.979}, "[0001]": {"in_quanta_of_2e2_over_h_per_nm_of_width": 42.5, "per_area_of_the_cross_section_per_fOhm_m2": 1.11, "the_bulk's_per_fOhm_m2": 1.39, "over_the_bulk's": 0.799, "quanta_with_the_chemical_potential_shifted_by_eV": {"-0.2": 40.4, "-0.1": 41.0, "+0.1": 43.4, "+0.2": 44.1}, "percent_in_the_up_spin": 31, "conductivity_over_the_bulk's_if_all_states_had_one_lifetime": 0.677}}, "density_of_states_at_the_chemical_potential_per_eV_and_atom_of_the_conductor": 0.85, "the_bulk's_density_of_states": 0.832, "work_function_eV": 4.85, "excess_energy_eV_per_atom": 0.116, "excess_energy_per_nominal_surface_J_m2": 2.69, "moments_in_the_atoms'_spheres_muB": {"least": 1.56, "most": 1.76, "sum": 44.62}}, "r²SCAN": {"lengths_scaled_by": 1.0093, "ballistic_conductance_along": {"[1-210]": {"in_quanta_of_2e2_over_h_per_nm_of_width": 41.6, "per_area_of_the_cross_section_per_fOhm_m2": 1.07, "the_bulk's_per_fOhm_m2": 1.06, "over_the_bulk's": 1.01, "quanta_with_the_chemical_potential_shifted_by_eV": {"-0.2": 38.6, "-0.1": 40.1, "+0.1": 42.6, "+0.2": 43.7}, "percent_in_the_up_spin": 52, "conductivity_over_the_bulk's_if_all_states_had_one_lifetime": 1.01}, "[0001]": {"in_quanta_of_2e2_over_h_per_nm_of_width": 42.0, "per_area_of_the_cross_section_per_fOhm_m2": 1.08, "the_bulk's_per_fOhm_m2": 1.37, "over_the_bulk's": 0.794, "quanta_with_the_chemical_potential_shifted_by_eV": {"-0.2": 41.0, "-0.1": 41.8, "+0.1": 44.4, "+0.2": 45.8}, "percent_in_the_up_spin": 39, "conductivity_over_the_bulk's_if_all_states_had_one_lifetime": 0.739}}, "density_of_states_at_the_chemical_potential_per_eV_and_atom_of_the_conductor": 0.8, "the_bulk's_density_of_states": 0.786, "work_function_eV": 4.73, "excess_energy_eV_per_atom": 0.103, "excess_energy_per_nominal_surface_J_m2": 2.34, "moments_in_the_atoms'_spheres_muB": {"least": 1.8, "most": 1.96, "sum": 50.88}}, "RPBE": {"lengths_scaled_by": 1.0247, "ballistic_conductance_along": {"[1-210]": {"in_quanta_of_2e2_over_h_per_nm_of_width": 41.7, "per_area_of_the_cross_section_per_fOhm_m2": 1.06, "the_bulk's_per_fOhm_m2": 1.07, "over_the_bulk's": 0.994, "quanta_with_the_chemical_potential_shifted_by_eV": {"-0.2": 39.8, "-0.1": 40.8, "+0.1": 43.2, "+0.2": 44.3}, "percent_in_the_up_spin": 47, "conductivity_over_the_bulk's_if_all_states_had_one_lifetime": 0.979}, "[0001]": {"in_quanta_of_2e2_over_h_per_nm_of_width": 41.4, "per_area_of_the_cross_section_per_fOhm_m2": 1.05, "the_bulk's_per_fOhm_m2": 1.34, "over_the_bulk's": 0.787, "quanta_with_the_chemical_potential_shifted_by_eV": {"-0.2": 39.3, "-0.1": 39.8, "+0.1": 43.1, "+0.2": 44.5}, "percent_in_the_up_spin": 33, "conductivity_over_the_bulk's_if_all_states_had_one_lifetime": 0.681}}, "density_of_states_at_the_chemical_potential_per_eV_and_atom_of_the_conductor": 0.928, "the_bulk's_density_of_states": 0.903, "work_function_eV": 4.51, "excess_energy_eV_per_atom": 0.091, "excess_energy_per_nominal_surface_J_m2": 2.0, "moments_in_the_atoms'_spheres_muB": {"least": 1.65, "most": 1.82, "sum": 46.84}}}, "agreement_on_the_conductance_per_area": {"[1-210]": {"range_across_methods_as_percent_of_their_mean": 5, "it_is": "within 3% of the bulk's in at least one method"}, "[0001]": {"range_across_methods_as_percent_of_their_mean": 5, "it_is": "below the bulk's in every method"}}, "inside_the_film": {"about": "In PBEsol. The shares of the conductance along [1-210] weigh each state by its projections on the atoms' spheres, which favour d orbitals.", "layers": 28, "spacings_of_the_top_layers_in_the_bulk_and_here_A": [[0.708, 0.615], [1.417, 1.433], [0.708, 0.698]], "percent_of_the_conductance_by_layer_from_the_top": [["Co", 4.1], ["Co", 3.6], ["Co", 3.7], ["Co", 3.4], ["Co", 3.5], ["Co", 3.4], ["Co", 3.4], ["Co", 3.6], ["Co", 3.5], ["Co", 3.5], ["Co", 3.5], ["Co", 3.6], ["Co", 3.5], ["Co", 3.5], ["Co", 3.5], ["Co", 3.5], ["Co", 3.6], ["Co", 3.5], ["Co", 3.5], ["Co", 3.5], ["Co", 3.6], ["Co", 3.4], ["Co", 3.4], ["Co", 3.5], ["Co", 3.4], ["Co", 3.7], ["Co", 3.6], ["Co", 4.1]], "surface_states": {"about": "States with over three quarters of their weight within 5 Å of the outermost atoms. We haven't tested which of them are topological.", "percent_of_the_conductance": 7, "percent_of_the_atoms_that_lie_there": 43}}, "structure_in_PBEsol": {"repeat_A": [[2.454, 0.0, 0.0], [0.0, 3.9624, 0.0]], "currents'_directions": {"[1-210]": [1.0, 0.0, 0.0], "[0001]": [0.0, 1.0, 0.0]}, "atoms_A": [["Co", 0.0, 4.953, 7.551], ["Co", 1.227, 2.972, 8.166], ["Co", 1.227, 4.953, 9.6], ["Co", 0.0, 2.972, 10.298], ["Co", 0.0, 4.953, 11.732], ["Co", 1.227, 2.972, 12.432], ["Co", 1.227, 4.953, 13.854], ["Co", 0.0, 2.972, 14.562], ["Co", 0.0, 4.953, 15.982], ["Co", 1.227, 2.972, 16.689], ["Co", 1.227, 4.953, 18.107], ["Co", 0.0, 2.972, 18.816], ["Co", 0.0, 4.953, 20.234], ["Co", 1.227, 2.972, 20.942], ["Co", 1.227, 4.953, 22.358], ["Co", 0.0, 2.972, 23.066], ["Co", 0.0, 4.953, 24.484], ["Co", 1.227, 2.972, 25.193], ["Co", 1.227, 4.953, 26.611], ["Co", 0.0, 2.972, 27.318], ["Co", 0.0, 4.953, 28.738], ["Co", 1.227, 2.972, 29.446], ["Co", 1.227, 4.953, 30.868], ["Co", 0.0, 2.972, 31.568], ["Co", 0.0, 4.953, 33.002], ["Co", 1.227, 2.972, 33.7], ["Co", 1.227, 4.953, 35.134], ["Co", 0.0, 2.972, 35.749]], "their_moments_muB": [1.76, 1.64, 1.6, 1.6, 1.56, 1.58, 1.56, 1.57, 1.57, 1.57, 1.57, 1.57, 1.57, 1.57, 1.57, 1.57, 1.57, 1.57, 1.57, 1.57, 1.57, 1.56, 1.58, 1.56, 1.6, 1.6, 1.64, 1.76]}, "notes_on_the_results": {"doubts": ["A start with moments didn't settle or gave no result, so a lower magnetic state may be missed."]}, "run_times": ["PBEsol relaxation of a bulk crystal, in VASP, 2 runs (2 atoms): 19 to 57 s each on 16 vCPUs (AMD EPYC).", "PBEsol bands of a bulk crystal, in VASP (2 atoms): 169 s on 16 vCPUs (AMD EPYC).", "r²SCAN relaxation of a bulk crystal, in VASP, 2 runs (2 atoms): 47 to 175 s each on 16 vCPUs (AMD EPYC).", "r²SCAN bands of a bulk crystal, in VASP (2 atoms): 511 s on 16 vCPUs (AMD EPYC).", "RPBE relaxation of a bulk crystal, in VASP, 2 runs (2 atoms): 31 to 58 s each on 16 vCPUs (AMD EPYC).", "RPBE bands of a bulk crystal, in VASP (2 atoms): 154 s on 16 vCPUs (AMD EPYC).", "PBEsol relaxation of a film, in VASP, 3 runs (28 atoms): 2,522 to 13,792 s each on 16 vCPUs (AMD EPYC).", "PBEsol single point of a film, in VASP, 3 runs (28 atoms): 2,965 to 40,025 s each on 16 vCPUs (AMD EPYC).", "single point or bands in VASP, with no result: 37,359 s on 16 vCPUs (Intel Xeon).", "PBEsol bands of a film, in VASP (28 atoms): 9,961 s on 16 vCPUs (Intel Xeon).", "PBEsol single point of a bulk crystal, in VASP (2 atoms): 218 s on 16 vCPUs (Intel Xeon).", "r²SCAN bands of a film, in VASP (28 atoms): 19,056 s on 32 vCPUs (Intel Xeon).", "r²SCAN single point of a film, in VASP (28 atoms): 14,051 s on 32 vCPUs (Intel Xeon).", "r²SCAN single point of a bulk crystal, in VASP (2 atoms): 397 s on 16 vCPUs (AMD EPYC).", "RPBE bands of a film, in VASP (28 atoms): 5,200 s on 32 vCPUs (Intel Xeon).", "RPBE single point of a film, in VASP (28 atoms): 3,750 s on 32 vCPUs (Intel Xeon).", "RPBE single point of a bulk crystal, in VASP (2 atoms): 263 s on 16 vCPUs (Intel Xeon)."]}